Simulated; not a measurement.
{"formula": "BaPd3Ge", "space_group": "Imma", "property": "orbital make-up of the electronic states", "method": {"name": "r²SCAN, with Löwdin's projections of the states", "program": "our DFT code", "known_error": "In our tests on 61 crystals, our DFT code and VASP agreed within 0.05 eV on a centre and 1 point on a share nine times in ten, but another choice of orbitals often changes a share by 10 to 60% of itself, and typically moves a centre by 0.1 eV, or by 0.3 for an early metal's d and 0.7 for a metal's p."}, "notes": ["Our DFT code projects the states on free atoms' orbitals, made orthogonal by Löwdin's method, and our own script averages over energy, so counts and shares are approximate.", "A shell's centre is the mean energy of the middle 80% of its filled states, over all its element's atoms, and its marks are the means around their 10% and 90% points. Its count includes its share of the bonds, so a formally empty shell has one too.", "Energies are from the Fermi level, and states are counted down to −12 eV, or −17 for Ba 5p, Ge 4s and Ge 4p. A shell may have gaps between its marks, so its centre is a mean and needn't be a level. Weight in a distant band can pull a mark far out, and the centre too.", "Densities of states are of both spins, and are converged to about 5%, except beside narrow peaks and in dips. Those at the Fermi level are averaged over about 0.1 eV, so beside a steep edge they take in its tail.", "The rest of the states lies in shells that aren't named, such as most elements' outer s, or in no orbital, as between the atoms. Most metals' empty p shells aren't projected on, so their neighbours' counts and shares take in part of that weight.", "The empty d shell of Ba is projected on for the shares, and not for the counts.", "The d shell of Ba is wide enough to take in part of the neighbours' states, so its weight at the Fermi level can be too high.", "These states are calculated without spin–orbit coupling, which would split Ba 5p."], "values": {"filled_shells": {"Ba 5p": {"electrons_per_atom": 6.0, "centre_eV": -13.57, "lower_mark_eV": -13.7, "upper_mark_eV": -13.1}, "Pd 4d": {"electrons_per_atom": 9.4, "centre_eV": -2.93, "lower_mark_eV": -4.5, "upper_mark_eV": -1.7}, "Ge 4s": {"electrons_per_atom": 1.4, "centre_eV": -9.25, "lower_mark_eV": -10.0, "upper_mark_eV": -4.6}, "Ge 4p": {"electrons_per_atom": 3.1, "centre_eV": -3.19, "lower_mark_eV": -5.6, "upper_mark_eV": -0.5}}, "states_at_the_fermi_level_per_eV_per_atom": 0.43, "mean_states_per_eV_per_atom_in_ranges_from_the_fermi_level": {"−1.5 to 0 eV": 0.43, "−0.3 to 0 eV": 0.4, "0 to 0.3 eV": 0.47, "0 to 1.5 eV": 0.38}, "shares_at_the_fermi_level_percent": {"Ge 4p": 35, "Pd 4d": 34, "Ba 5d": 11, "Ge 4s": 2, "the rest": 18}, "states_at_the_fermi_level_per_eV_per_atom_of_its_element": {"Ba 5d": 0.23, "Pd 4d": 0.25, "Ge 4s": 0.035, "Ge 4p": 0.76}}, "structure": {"cell": {"a": 5.772, "b": 9.41, "c": 8.024}, "sites": [["Ba", "4e", 0, 0.25, 0.4452], ["Pd", "4e", 0, 0.25, 0.89], ["Pd", "8g", 0.25, 0.5345, 0.25], ["Ge", "4a", 0, 0, 0]], "relaxed_in": "r²SCAN", "starting_structure": "a calculated one from the Alexandria database"}, "ground_state": {"method": "r²SCAN", "program": "our DFT code", "energy_above_hull_meV_per_atom": 28, "magnetic_order": "none"}, "notes_on_the_results": {"notes": ["Within 1.5 eV of the Fermi level the density of states, per eV and atom and averaged over about 0.1 eV, is highest (1.14) at the lower end of that range. Within 1.5 eV of the Fermi level it is lowest (0.17) at −0.50 eV.", "The remaining notes are on the crystal's structure and ground state.", "The crystal lies 28 meV per atom above another structure of this formula, one built by analogy with a form of BaPd₃P, in space group I4_1md."]}, "run_times": {"this_property": ["Our DFT code, r²SCAN single point with density of states, 2 runs (10 atoms, 7×7×7 k-mesh, 14×14×14 k-mesh for the density of states): 37 to 49 s each on 16 vCPUs (AMD EPYC).", "Of these, the runs added for the analysis of the shells (methods run: r²SCAN) used 9.9 vCPU-minutes.", "Of these, the runs added for the analysis of the Fermi level (methods run: r²SCAN) used 13 vCPU-minutes.", "A calculation may also rest on runs that weren't added for it."]}}